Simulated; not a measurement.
{"formula": "Ba3YZr2O9", "space_group": "P-3m1", "property": "plasma frequency and Fermi velocity", "method": {"name": "r²SCAN", "program": "The DFT code and BoltzTraP2 26.3.1", "known_error": "In our tests on 28 metals, its plasma frequencies missed the measured ones by 13% in the median and were mostly too high, most of all in the magnets Fe and FeSn, at 1.7 and 2.6 times the measured."}, "notes": ["BoltzTraP2 interpolated the bands from 1676 irreducible k-points. The sums over the Fermi surface are at 300 K, without spin–orbit coupling. The plasma frequency is Drude's, unscreened. All electrons are taken to have one mean free path λ, which isn't calculated. Correlations that make electrons heavier are left out.", "These are the figures of the magnetic order that is given, and can change much with that order.", "The remaining notes are on the crystal's structure and ground state.", "r²SCAN can give a metal moments that are too large, or that the real one lacks, and can choose the wrong order."], "caution": "The crystal's structure or ground state is in some doubt; see the notes after the results.", "values": {"plasma_frequency_eV": 1.4, "rms_fermi_velocity_1e5_m_per_s": 1.8, "resistivity_times_mean_free_path_1e-16_ohm_m2": 47.5, "lowest_plasma_frequency_eV": 1.3, "highest_plasma_frequency_eV": 1.45, "resistivity_times_mean_free_path_along_best_axis_1e-16_ohm_m2": 44.9, "resistivity_times_mean_free_path_along_worst_axis_1e-16_ohm_m2": 54.0, "spin_polarisation_of_current_percent": -100}, "structure": {"cell": {"a": 6.046, "c": 7.419}, "sites": [["Ba", "1a", 0, 0, 0], ["Ba", "2d", "1/3", "2/3", 0.3339], ["Y", "1b", 0, 0, 0.5], ["Zr", "2d", "1/3", "2/3", 0.8361], ["O", "3e", 0.5, 0, 0], ["O", "6i", 0.1722, 0.8278, 0.6758]], "relaxed_in": "r²SCAN", "starting_structure": "a calculated one from the Alexandria database"}, "ground_state": {"method": "r²SCAN", "program": "dft", "energy_above_hull_meV_per_atom": 60, "magnetic_order": "ferromagnetic", "kind_of_order_is_decided_in_this_method": false}, "notes_on_the_results": {"notes": ["The plasma frequency is 1.45 eV in the ab plane and 1.30 along c, with a root mean square of 1.40.", "The resistivity times λ is 44.9 × 10⁻¹⁶ Ω m² in the ab plane and 54.0 along c, with a harmonic mean of 47.5.", "The mean plasma frequency is 0.06 eV for the majority spin and 1.40 eV for the minority spin, which add in squares. In these sums the two spins have 0.00 and 0.36 states per eV and atom. With one relaxation time, the current's spin polarisation is 100%, in favour of the minority spin.", "The remaining notes are on the crystal's structure and ground state.", "The magnetic order is undecided, since the lowest states are too close to rank with confidence.", "The ground state's Fermi level lies about 0.2 eV below a gap of about 4.2 eV, with 1 hole between them for every 15 atoms. The crystal's carriers and moments are those of holes in its anions' p bands. A functional without exact exchange spreads such holes too far, and so can a hybrid on the same symmetric structure. A real crystal would probably trap them, on single anions or in bonds between two, and not be a magnetic metal."]}, "run_times": {"this_property": ["r²SCAN single point with band energies, 12 runs (15 atoms, 448 k-points, spin-polarised): from 21 s (bands at 55 k-points) to 50 s (bands at 559 k-points) on 16 vCPUs (AMD EPYC), summing to 6.8 min.", "BoltzTraP2, band interpolation and Boltzmann transport, 5 runs (15 atoms, 16 bands): from 3 s (55 irreducible k-points) to 19 s (1,676 irreducible k-points) on 4 vCPUs (Intel Xeon), summing to 37 s.", "Together these used 1.9 vCPU-hours."]}}